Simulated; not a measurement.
{"formula": "KCrUO6", "space_group": "P2_1/c", "property": "orbital make-up of the electronic states", "method": {"name": "r²SCAN+U (U = 1 eV on Cr and 1 eV on uranium), with Löwdin's projections of the states", "program": "dft", "known_error": "We haven't tested it with a U on an f shell, and without a U another choice of orbitals often changes a share by 10 to 60% of itself, and typically moves a centre by 0.1 eV, or by 0.3 for an early metal's d and 0.7 for a metal's p."}, "notes": ["The DFT code projects the states on free atoms' orbitals, made orthogonal by Löwdin's method, and our own script averages over energy, so counts and shares are approximate.", "A shell's centre is the mean energy of the middle 80% of its filled states, over all its element's atoms, and its marks are the means around their 10% and 90% points. Its count includes its share of the bonds, so a formally empty shell has one too.", "What a shell has below the lowest energy that is counted, as in the 2s bands of N, O and F, is left out, so its count can be short.", "Energies are from the valence-band top, and states are counted down to −12 eV, or −17 for K 3p. A shell may have gaps between its marks, so its centre is a mean and needn't be a level. Weight in a distant band can pull a mark far out, and the centre too.", "The U lowers the filled states of the shell that it acts on and raises the empty ones, so these figures depend on its size.", "In reality the 5f states of U are much changed by spin–orbit coupling and by correlation, which are left out, so their figures are only a rough guide.", "The shares of the highest filled and the lowest empty state are means over any states that are degenerate with them. Those within 0.3 eV can differ, since a flatter band nearby can outweigh that state.", "The rest of the states lies in shells that aren't named, such as most elements' outer s, or in no orbital, as between the atoms. Most metals' empty p shells aren't projected on, so their neighbours' counts and shares take in part of that weight.", "The d shell of U is wide enough to take in part of the neighbours' states, so its weight in the filled states can be too high.", "The remaining notes are on the crystal's structure and ground state.", "In our tests on oxides, the gap in r²SCAN with a U missed measured ones by 0.5 eV on average, and was about as often too wide as too narrow.", "With spin–orbit coupling a gap in r²SCAN+U is usually too narrow, so it needn't be nearer the real one than the gap without.", "r²SCAN+U can choose the wrong magnetic order, or give one to a crystal that really has none."], "caution": "The crystal's structure or ground state is in some doubt; see the notes after the results.", "values": {"filled_shells": {"K 3p": {"electrons_per_atom": 6.0, "centre_eV": -11.93, "lower_mark_eV": -12.2, "upper_mark_eV": -11.7}, "Cr 3d": {"electrons_per_atom": 3.9, "centre_eV": -4.02, "lower_mark_eV": -5.3, "upper_mark_eV": -0.7}, "U 6d": {"electrons_per_atom": 1.7, "centre_eV": -3.85, "lower_mark_eV": -5.1, "upper_mark_eV": -2.7}, "U 5f": {"electrons_per_atom": 2.5, "centre_eV": -2.3, "lower_mark_eV": -3.7, "upper_mark_eV": -1.0}, "O 2p": {"electrons_per_atom": 4.6, "centre_eV": -3.0, "lower_mark_eV": -4.8, "upper_mark_eV": -1.2}}, "shares_within_0.3_eV_of_the_valence_band_top_percent": {"O 2p": 47, "Cr 3d": 44, "U 5f": 3, "U 6d": 1, "the rest": 5}, "shares_within_0.3_eV_of_the_conduction_band_bottom_percent": {"Cr 3d": 37, "U 5f": 35, "O 2p": 23, "U 6d": 1, "the rest": 4}, "shares_of_the_highest_filled_state_percent": {"O 2p": 48, "Cr 3d": 43, "U 5f": 2, "U 6d": 1, "the rest": 5}, "shares_of_the_lowest_empty_state_percent": {"Cr 3d": 43, "O 2p": 28, "U 5f": 24, "U 6d": 2, "the rest": 4}}, "structure": {"cell": {"a": 6.632, "b": 8.313, "c": 10.479, "beta": 103.58}, "sites": [["K", "4e", 0.037, 0.2235, 0.3438], ["Cr", "4e", 0.378, 0.642, 0.9478], ["U", "4e", 0.4852, 0.0207, 0.1776], ["O", "4e", 0.1403, 0.6295, 0.9461], ["O", "4e", 0.2117, 0.0667, 0.1292], ["O", "4e", 0.2412, 0.0251, 0.768], ["O", "4e", 0.4078, 0.709, 0.7876], ["O", "4e", 0.4543, 0.0624, 0.3968], ["O", "4e", 0.4658, 0.6587, 0.5074]], "relaxed_in": "r²SCAN+U (U = 1 eV on Cr and 1 eV on uranium)", "starting_structure": "a measured one from the Crystallography Open Database"}, "ground_state": {"method": "r²SCAN+U", "program": "dft", "energy_above_hull_meV_per_atom": 0, "magnetic_order": "antiferromagnetic"}, "notes_on_the_results": {"notes": ["The highest energy at which K 3p holds most of the states is −11.61 eV, and the next band begins 5.75 eV above that.", "The remaining notes are on the crystal's structure and ground state.", "The electrons with a U may settle in several states, and this is the lowest that a search found in this cell.", "The ground state's band edges weren't searched for again with spin–orbit coupling, so its gap with that may be too wide."]}, "run_times": {"this_property": ["r²SCAN+U single point with density of states (36 atoms, 36 k-points, 378-point k-mesh for the density of states, spin-polarised): 5.7 min on 16 vCPUs (AMD EPYC)."]}}